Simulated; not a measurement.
{"formula": "Y2Zr3Ga4", "space_group": "P2_1/c", "property": "magnetic ground state among collinear orders", "method": {"name": "r²SCAN", "program": "dft", "known_error": "On metals with no moment on V to Ni or in an f shell in our tests, it told rightly whether a magnet has a net moment or is an antiferromagnet in 4 of 7, gave moments to 7 of 18 that have no magnetic order, and made weak magnets' moments several times too large. Its competing phases and elements may have used any of our builds. Put on one zero, their energies agreed within 0.13 meV per atom in nine of ten, but about one magnetic run in fifty ended in another state."}, "notes": ["The moments are spins alone, and a site's is that within a sphere whose radius is about 0.4 of its atom's shortest bond.", "A label such as Zr1 counts that element's sites, in the structure's order.", "The polarisation is averaged over about 0.1 eV.", "r²SCAN can give a metal moments that are too large, or that the real one lacks, and can choose the wrong order."], "caution": "Some of these results are doubtful; see the notes after them.", "structure": {"cell": {"a": 7.515, "b": 7.54, "c": 7.25, "beta": 107.69}, "sites": [["Y", "4e", 0.3085, 0.1736, 0.4288], ["Zr", "2a", 0, 0, 0], ["Zr", "4e", 0.2504, 0.6808, 0.2514], ["Ga", "4e", 0.006, 0.1212, 0.627], ["Ga", "4e", 0.4209, 0.5352, 0.6334]], "relaxed_in": "r²SCAN", "starting_structure": "a calculated one from the Alexandria database"}, "values": {"magnetic_order": "ferromagnetic", "kind_of_order_is_decided_in_this_method": true, "net_moment_μB_per_formula_unit": 2.21, "magnetisation_T": 0.13, "site_moments_μB": {"Y": 0.08, "Zr1": 0.54, "Zr2": 0.25, "Ga2": -0.04}, "spin_polarisation_at_fermi_level_percent": 58, "list_of_orders": [{"order": "parallel spins", "energy_meV_per_magnetic_atom": 0}, {"order": "spins opposed in all of the Zr2–Zr2 pairs at 5.13 Å, none of the Zr1–Zr1 pairs at 5.23 Å and none of the Zr1–Zr2 pairs at 5.37 Å", "energy_meV_per_magnetic_atom": 27}, {"order": "spins opposed in half of the Zr1–Zr1 pairs at 5.23 Å and all of the Zr1–Zr2 pairs at 5.37 Å (0.3 to 0.5 μB on only 2/3 of the Zr)", "energy_meV_per_magnetic_atom": 39}]}, "ground_state": {"method": "r²SCAN", "program": "dft", "energy_above_hull_meV_per_atom": 6}, "notes_on_the_results": {"notes": ["By their coarse meshes of k-points, the list's energies can be several meV off.", "This is the lowest state found from 12 collinear starts. The list's distances and energies, per magnetic atom, are from rougher runs with fewer k-points, on the structure relaxed from parallel spins. With the two compared states relaxed and with the full k-points, the best other state lies 28 meV per magnetic atom higher. Most of the moment lies outside the spheres of the atoms that count as magnetic, so these energies aren't couplings between those atoms' spins. The list leaves out further states, from +51 up. The atoms that count as magnetic here are 1/3 of the Zr."]}}